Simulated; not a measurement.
{"step": "HCOOH* → COOH* + H*", "face": "Ir(111)", "about": "Part of a network of reactions for the thermal atomic layer deposition of Ir on itself. The slab was cut from the crystal at rev-vdW-DF2's lattice (a = 3.859 Å), and is 11.1 Å thick, with its lowest 67% of atoms held. In rev-vdW-DF2's tests of this slab with Cl, CO and an adatom, a finer k-mesh than the energies' moved an energy of adsorption by up to 0.02 eV (1.0%), a wider cell (where the site was the same) by 0.05 eV (2.3%), and more held layers by 0.06 eV (2.9%), where the percentages are of those energies' mean size.", "method": "Plane-wave PAW DFT in our DFT code. rev-vdW-DF2 made the structures and vibrations, from starts that learned potentials proposed, and r²SCAN+rVV10, optB88-vdW and RPBE are single points on those structures. optB88-vdW is close kin to rev-vdW-DF2, so their agreement shows little, and RPBE has no dispersion, so it binds large fragments too weakly. A star marks what is adsorbed. Each fragment is alone in its cell on a clean face, where a film that grows is crowded and rough. Energies are electronic, with no zero-point energy unless they say so. The slab is Ir96, with its lowest 64 atoms held, in a cell of 1.03 nm² by 27.5 Å, with a dipole correction. Its k-mesh is 2×2 shifted for structures and 3×3 shifted for energies, which are extrapolated from a Gaussian smearing of 0.2 eV. Each energy had a search for lower electronic states. rev-vdW-DF2's also tested for a magnet, and the other methods have spin only where it found one. Wavenumbers are with the slab held still, so by the reduced mass the stretch of a bond to one of its atoms is too low, by up to about half where that atom is much the lighter. Reactants and products are each at their lowest found, and apart, from runs that aren't among those timed here. Free molecules and solids were relaxed in rev-vdW-DF2 too, in cells and meshes of their own, and each method has one cutoff for them and the slab. Atoms count as bonded within 1.22 times the sum of their covalent radii plus 0.1 Å, and hollows of different stacking aren't told apart.", "search": "The learned potential PET-MAD began 18 scans and 40 guesses with the bonds half made, and refined the lowest, which it also tried at 24 other places. Another learned potential climbed from 32 copies of the lowest tops. DFT tried 2 of the lowest paths, and a lower one may exist. Moves between sites and conformers are taken to be faster than the step. One calculator jumped between all these structures, which is the likely cause of any warning on its trajectory's energy.", "known_errors": ["Against 15 barriers of small molecules on Ru, Rh, Ir and NiAl, derived from measurements (three are those of functionals that match molecular beams, one of them RPBE), the mean absolute error was 0.41 eV (46% of the mean size) in rev-vdW-DF2, 0.50 (55%) in r²SCAN+rVV10, 0.35 (39%) in optB88-vdW and 0.16 (18%) in RPBE. On average rev-vdW-DF2 put the 7 from the gas 0.56 eV (77%) too low, the 5 splittings on the surface 0.29 eV (31%) too low and the 3 recombinations 0.28 eV (22%) too high. In rev-vdW-DF2, 29 differences between them of over 0.2 eV (0.87 on average) were 58% off, and 86% had the right sign. So rev-vdW-DF2 missed our pass mark (0.2 eV and 25%, with differences under 50% off and 85% right in sign). RPBE met it. Trends between faces are barely tested. No measured case had a halogen, a precursor or a large ligand, or was on Mo or a silicide.", "A random 162 steps were searched again on PET-MAD alone, about three times as hard and from another seed. In rev-vdW-DF2 its top was over 0.1 eV lower (about 14% of a typical barrier) in 24, and that much higher in 11. Only 10 of the lower ones were converged saddles that lead to the products, and those were at most 0.5 eV lower.", "As a test of the program alone, VASP made r²SCAN+rVV10 single points on the same structures for 1099 steps of smaller fragments without spin. Its barriers differed from our DFT code's by a mean 0.004 eV (0.6% of their mean size), and by at most 0.03."], "outcome": "The top is a saddle that was converged on DFT's forces, with a negative curvature along its mode. DFT relaxations from its two sides gave the structures before and after it. Those could stop at 0.05 eV/Å, so either may be a shelf and no true minimum.", "top_above_the_reactants_eV": {"rev-vdW-DF2": 0.65, "r²SCAN+rVV10": 0.65, "optB88-vdW": 0.7, "RPBE": 0.82, "range": "0.17 eV, 24% of their mean size (0.05 eV without RPBE)"}, "top_above_the_free_molecule_eV": {"rev-vdW-DF2": -0.09, "r²SCAN+rVV10": -0.31, "optB88-vdW": -0.05, "RPBE": 0.76, "range": "1.07 eV, 354% of their mean size (0.26 eV without RPBE)", "signs": "differ, but only by RPBE's"}, "reaction_energy_eV": {"rev-vdW-DF2": -0.7, "r²SCAN+rVV10": -0.87, "optB88-vdW": -0.64, "RPBE": -0.56, "range": "0.31 eV, 45% of their mean size (0.23 eV without RPBE)", "signs": "agree"}, "rates": {"about": "By transition-state theory, at kT/h over the highest in free energy of the top and the two sides, with no tunnelling, diffusion or count of equivalent paths. Where two fragments meet, a constant is per site, and is to be multiplied by both coverages. The adsorbate's atoms vibrate harmonically on a rigid slab, with imaginary modes and those under 50 cm⁻¹ raised to that, which understates the entropy of what is loosely bound.", "°C": [200, 300, 400], "forward": {"rev-vdW-DF2_zero_point_change_to_the_top_eV": -0.09, "rev-vdW-DF2_prefactor_over_the_top_at_300_°C_per_s": "7.6e+11", "log10_rate_constant_per_s": {"rev-vdW-DF2": [5.9, 7.0, 7.7], "r²SCAN+rVV10": [5.9, 7.0, 7.7], "optB88-vdW": [5.3, 6.5, 7.3], "RPBE": [4.1, 5.5, 6.5], "range": [1.8, 1.5, 1.2], "range_without_RPBE": [0.6, 0.5, 0.4]}}, "backward": {"rev-vdW-DF2_zero_point_change_to_the_top_eV": -0.01, "rev-vdW-DF2_prefactor_over_the_top_at_300_°C_per_s": "3.1e+12", "log10_rate_constant_per_s": {"rev-vdW-DF2": [-1.8, 0.7, 2.5], "r²SCAN+rVV10": [-3.5, -0.7, 1.2], "optB88-vdW": [-1.7, 0.8, 2.5], "RPBE": [-2.0, 0.5, 2.3], "range": [1.8, 1.5, 1.3], "range_without_RPBE": [1.8, 1.5, 1.3]}}, "from_the_gas": {"about": "Of an ideal gas that is trapped at every collision, and then either leaves or takes this step, on 15 sites a nm².", "collisions_per_site_and_s_at_10_Pa": [12000.0, 11000.0, 10000.0], "log10_chance_per_collision": {"rev-vdW-DF2": [-3.3, -3.4, -3.5], "r²SCAN+rVV10": [-1.0, -1.5, -1.9], "optB88-vdW": [-3.7, -3.8, -3.8], "RPBE": [-12.4, -11.0, -9.9], "range": [11.4, 9.5, 8.0], "range_without_RPBE": [2.7, 2.3, 1.9]}}}, "in_rev-vdW-DF2": {"apart": {"HCOOH*": "O to 1 Ir", "H*": "H to 1 Ir", "COOH*": "O to 1 Ir; C to 1 Ir"}, "along_the_path": {"before": {"eV_against_the_top_on_the_structures_mesh": -0.16, "parting_C2–H3_Å": 1.1, "bonded": "O to 1 Ir; C to 1 Ir"}, "top": {"eV_against_the_top_on_the_structures_mesh": 0.0, "parting_C2–H3_Å": 1.19, "bonded": "O to 1 Ir; C to 1 Ir"}, "after": {"eV_against_the_top_on_the_structures_mesh": -1.21, "parting_C2–H3_Å": 2.77, "bonded": "O to 1 Ir; C to 1 Ir; H to 1 Ir"}}, "at_the_top": {"bonds_to_the_slab_Å": {"O1–Ir(s)": [2.06], "C2–Ir(s)": [2.16]}, "own_bonds_Å": {"O1–C2": 1.33, "C2–H3": 1.19, "C2–O4": 1.37, "O4–H5": 0.98}, "bader_charge_e": -0.34, "bader_charges_e": {"O1": -0.99, "C2": 1.09, "H3": 0.03, "O4": -1.04, "H5": 0.57}, "work_function_eV": {"clean": 5.75, "with_it": 5.39}, "d_band_centre_of_the_bonded_atoms_when_clean_eV": -2.13, "largest_move_of_a_slab_atom_Å": 0.11, "wavenumbers_cm-1": "208i 135 146 191 243 340 441 619 858 1030 1094 1185 1283 1838 3584", "structure_Å": "O1 0.00 0.00 2.03; C2 0.18 -1.32 2.01; H3 -0.85 -1.89 1.86; O4 0.81 -1.83 3.11; H5 1.20 -1.08 3.61; Ir(s) -0.35 0.48 0.06; Ir(s) 1.02 -1.91 0.11"}}, "notes": ["No barrier was sought between the gas and its adsorbed state."], "run_times": ["a search for a fragment's poses with the learned potential PET-MAD (101 atoms): 772 s on 16 vCPUs (AMD EPYC).", "a search for a step's saddles with the learned potential PET-MAD (101 atoms): 1,424 s on 16 vCPUs (AMD EPYC).", "rev-vdW-DF2 search for a saddle and its ends in our DFT code, with the learned potential PET-MAD choosing the steps (101 atoms): 1,056 s on 16 vCPUs (AMD EPYC).", "rev-vdW-DF2 relaxation of a slab in our DFT code (96 atoms): 58 s on 16 vCPUs (AMD EPYC).", "rev-vdW-DF2 single point on a slab in our DFT code, with a search for lower electronic states, 3 runs (96 to 101 atoms): 30 to 546 s each on 16 vCPUs (AMD EPYC).", "r²SCAN+rVV10 single point on a slab in our DFT code, with a search for lower electronic states, 2 runs (96 to 101 atoms): 206 to 330 s each on 16 vCPUs (AMD EPYC).", "optB88-vdW single point on a slab in our DFT code, with a search for lower electronic states, 2 runs (96 to 101 atoms): 52 to 90 s each on 16 vCPUs (AMD EPYC).", "RPBE single point on a slab in our DFT code, with a search for lower electronic states, 2 runs (96 to 101 atoms): 39 to 77 s each on 16 vCPUs (AMD EPYC).", "searches for saddles and their ends with a learned potential, and not DFT (101 atoms): 11 s on one shared H100.", "rev-vdW-DF2 force constants of an adsorbate by finite differences in our DFT code (101 atoms): 797 s on 16 vCPUs (AMD EPYC)."]}